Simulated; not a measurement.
{"formula": "NdFe4Al8", "space_group": "I4/mmm", "property": "relaxed structure and formation energy", "method": {"name": "r²SCAN", "program": "our DFT code", "known_error": "On magnetic metals in our tests, it missed measured formation enthalpies by 0.08 eV per atom and volumes by 2% on average. Its competing phases and elements may have used one too. Put on one zero, their energies agreed within 0.13 meV per atom in nine of ten, but about one magnetic run in fifty ended in another state."}, "notes": ["A learned potential took the relaxation's first steps, and DFT finished it. No distortion of lower symmetry was looked for, except any that an order of spins or orbitals brings, so the crystal may be unstable against one.", "The hull is built from a list of measured and predicted phases of these elements, in the same method. Most of those were relaxed by a learned potential and then loosely by DFT, which in a few left the potential's cell as it was.", "The states at the Fermi level are averaged over about 0.1 eV.", "A label such as Al1 counts that element's sites, in the structure's order.", "The formation energy is relative to double hcp Nd, ferromagnetic bcc Fe and fcc Al.", "Our list of phases has no other structure of this formula, so none was compared.", "Nd is calculated as trivalent, with its 4f electrons held in the core, so their moment and levels are left out. Its PAW file is pslibrary's, regenerated with an added f projector that was set by agreement with VASP.", "Holding 4f in the core leaves false steps in formation energy from one lanthanide to the next. The energy above the hull mostly cancels these steps. r²SCAN puts the magnetic metals Cr, Fe and Co too low in energy beside many of their compounds, so one that has been made can seem unstable, most of all where that element is among its competing phases. In our tests, the formation energies of CoSb, Co₂P, Zr₂Co, HfCo₂, FeGe, FeSi and Cr₃Si lay about 0.1 to 0.2 eV per atom above measured ones, but those of Pt's alloys with Cr or Fe (CrPt₃, FePt, FePt₃ and Fe₃Pt) lay about as far below. A frozen 4f shell overstates the lanthanides' contraction. In our r²SCAN tests against measured cells, insulators' volumes were typically 2% too large with Pr or Nd and 1 to 2% too small with Dy to Tm, against 0.5% too large with Y, La or Lu.", "r²SCAN can give a metal moments that are too large, or that the real one lacks, and can choose the wrong order."], "caution": "Some of these results are doubtful; see the notes after them.", "values": {"formation_energy_eV_per_atom": -0.355, "energy_above_hull_meV_per_atom": 0, "band_gap_eV": 0.0, "states_at_fermi_level_per_eV_per_atom": 0.53, "unenhanced_sommerfeld_coefficient_mJ_per_K2_per_mol_of_atoms": 1.25, "density_g_per_cm3": 4.99, "volume_Å3_per_atom": 14.95, "magnetic_order_without_4f_moments": "ferromagnetic", "kind_of_order_is_decided_in_this_method": false, "net_moment_without_4f_moments_μB_per_formula_unit": 7.38, "dimensions_of_bonding": 3, "is_polar": false, "nearest_neighbours_Å": {"Fe–Fe": 2.5, "Fe–Al": 2.54, "Nd–Al": 3.03}, "neighbours": {"Nd": "12 Al (4 at 3.03 and 8 at 3.20 Å) and 8 Fe at 3.36 Å", "Fe": "2 Fe at 2.50 Å, 8 Al (4 at 2.54 and 4 at 2.66 Å) and 2 Nd at 3.36 Å [icosahedron]", "Al1": "4 Fe at 2.66 Å, 9 Al (5 at 2.71 to 2.78 and 4 at 3.17 Å) and 1 Nd at 3.03 Å", "Al2": "4 Fe at 2.54 Å, 6 Al (2 at 2.71, 2 at 2.78 and 2 at 2.81 Å) and 2 Nd at 3.20 Å [distorted icosahedron]"}, "lowest_mixture_of_other_formulas": [{"formula": "NdFe3Al9", "space_group": "C2/m", "share_of_atoms": 0.5, "formation_energy_eV_per_atom": -0.33, "structure_is_by_analogy": true}, {"formula": "NdFe5Al7", "space_group": "Imm2", "share_of_atoms": 0.5, "formation_energy_eV_per_atom": -0.328, "structure_is_by_analogy": true}], "energy_above_that_mixture_meV_per_atom": -25}, "structure": {"cell": {"a": 8.807, "c": 5.01}, "sites": [["Nd", "2a", 0, 0, 0], ["Fe", "8f", 0.25, 0.25, 0.25], ["Al", "8i", 0.3437, 0, 0], ["Al", "8j", 0.2745, 0.5, 0]], "relaxed_in": "r²SCAN", "before_relaxation": {"source": "a calculated one from the Materials Project", "space_group": "I4/mmm", "cell": {"a": 8.791, "c": 5.05}, "sites": [["Nd", "2a", 0, 0, 0], ["Fe", "8f", 0.25, 0.25, 0.25], ["Al", "8i", 0.3421, 0, 0], ["Al", "8j", 0.2767, 0.5, 0]]}}, "notes_on_the_results": {"notes": ["The relaxed crystal is itself among the listed phases, one from the Materials Project, and the Materials Project or the COD lists a sample in its space group.", "The magnetic order is undecided, since the lowest states are too close to rank with confidence."]}, "run_times": {"relaxation_and_ground_state": ["The learned potential PET-OMat, first guess at the structure, which DFT may not use (13 atoms): 9 s on 4 vCPUs (Intel Xeon).", "Our DFT code, r²SCAN single point, 5 runs (13 atoms): from 8 s (256 k-points, light settings) to 28 s (180 k-points, spin-polarised, light settings) on 4 vCPUs, summing to 76 s.", "Our DFT code, r²SCAN single point, 13 runs (spin-polarised): from 8 s (13 atoms, 180 k-points, light settings) to 39 s (26 atoms, 128 k-points, light settings) on 16 vCPUs (AMD EPYC), summing to 4.4 min.", "Our DFT code, r²SCAN relaxation, 2 runs (spin-polarised): 8 s (13 atoms, 180 k-points, 6 steps) and 28 s (26 atoms, 90 k-points, 5 steps) on 16 vCPUs (AMD EPYC).", "Our DFT code, r²SCAN single point, 3 runs (spin-polarised, light settings): from 17 s to 2.0 min (both of those: 26 atoms, 128 k-points) on 16 vCPUs (AMD EPYC), summing to 2.6 min.", "Our DFT code, r²SCAN single point with band energies (13 atoms, 500 k-points, bands at 140 k-points, spin-polarised): 24 s on 16 vCPUs (AMD EPYC).", "Together these used 2.2 vCPU-hours."]}}